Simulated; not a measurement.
{"formula": "NbNi6Al", "space_group": "P4/mmm", "property": "Bader charges", "method": {"name": "r²SCAN, with Bader's analysis of the density", "program": "our DFT code", "known_error": "In our tests on over 100 crystals, our DFT code's and VASP's mean charges of an element differed by 0.01 e in the median, and by about 0.3 e at most, in perchlorates, where our DFT code's match a calculation with all the electrons."}, "notes": ["Sites are numbered by element in the order of the structure's list, and are given only where an element's atoms differ by 0.05 e or more.", "A Bader charge is not an oxidation state: in a salt it's usually smaller, and in an alloy it also counts how the atoms share the space.", "Our own script averages the atoms' charges, and gives any maximum of the density on a bond between two like atoms of a non-metal or metalloid to those atoms.", "Electrons between the atoms, as in an electride, count as an atom's unless the density has a maximum there."], "values": {"mean_charges_e": {"Nb": 1.29, "Ni": -0.54, "Al": 1.97}, "charges_of_unlike_sites_e": {"Ni1": -0.42, "Ni2": -0.63, "Ni3": -0.55}, "mean_basin_volumes_Å3": {"Nb": 11.9, "Ni": 12.4, "Al": 5.4}}, "structure": {"cell": {"a": 3.598, "c": 7.094}, "sites": [["Nb", "1a", 0, 0, 0], ["Ni", "1c", 0.5, 0.5, 0], ["Ni", "1d", 0.5, 0.5, 0.5], ["Ni", "4i", 0, 0.5, 0.2546], ["Al", "1b", 0, 0, 0.5]], "relaxed_in": "r²SCAN", "starting_structure": "a calculated one, made by putting other elements into a structure from the Materials Project or the Crystallography Open Database and relaxing it with the learned potential PET-OMat"}, "ground_state": {"method": "r²SCAN", "program": "our DFT code", "energy_above_hull_meV_per_atom": 0, "magnetic_order": "none"}, "run_times": {"this_property": ["Our DFT code, r²SCAN single point with Bader charges (8 atoms, 968 k-points): 25 s on 4 vCPUs (AMD EPYC)."]}}